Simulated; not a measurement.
{"film": "amorphous In–Ga–Zn oxide (In:Ga:Zn = 1:1:2)", "defect": "one added H", "method": "Plane-wave PAW DFT in VASP 6.6.1, with the potentials In_d, Ga_d_GW, Zn, O and H, at 450 eV, in a periodic amorphous cell of about 72 metal atoms, made self-consistent at the one k-point (¼, ¼, ¼). Each run begins with a rough one in PBEsol, which in a charged cell gives a BRMIX warning, as it starts from neutral atoms. Every run is a single point at a structure that r²SCAN relaxed in our DFT code, in a cell that a learned potential had quenched. A defect's structure is a minimum from a search about one site. It needn't be the lowest there, nor its charge the stable one. The cell has one defect for about 100 O, and a uniform background cancels any charge. Its O are matched to the perfect film's by the least movement, which also names any vacant site, and a distance from the defect is from the nearest of that site and its H. r²SCAN and LAK are meta-GGAs, and HSE06 is a screened hybrid. A shift is a core electron's binding energy, as XPS sees it, less its element's mean in the perfect cell. An initial-state shift has no hole, and is that of the depth of r²SCAN's 1s level, for the metals too. A shift with the hole comes from the cost in total energy of taking an electron from one atom's O 1s, In 3d, Ga 2p or Zn 2p shell and out of the cell, while the valence electrons relax, without spin, and the atoms and the other core electrons are held. That cost less the 1s level's depth is set against its mean over eight O, or two atoms of that metal, drawn at random from the perfect cell, and the difference is added to the initial-state shift. A defect's cell is aligned with the perfect one on the levels of the half of the atoms that lie furthest from the defect. The atoms described are any hydroxyl's O, the nearest metal to any H on metal and, where electrons are trapped, the nearby metal or pair of metals whose spheres gain most s electrons in r²SCAN. Beside an H, those must also match the metals that hold the electrons in our DFT code. If that leaves no O or no metal, the most changed one is added, which is that within 4 Å whose 1s level the defect moves most, up or down. In, Ga and Zn count as bonded to O within 2.65, 2.35 and 2.5 Å, and to H within 2.45, 2.2 and 2.25, and H to O within 1.3.", "film's_making": "The film is modelled by 8 cubic, periodic and stoichiometric cells of 162 atoms, with no surface and no hydrogen of their own. A learned potential cooled each from a melt, at 30 K/ps from 1,900 to 700 K, at no pressure. Most compositions were cooled more slowly, but those like this one then tend to crystallise. r²SCAN relaxed the cells to zero pressure, though a cube keeps a shear stress of about 1 GPa, and aged them: it put a vacancy (neutral, and +2) or a proton at each O, or a hydride beside each metal atom, relaxed, undid that and relaxed again, and kept any form that was over 0.04 eV lower with no O–O or metal–metal bond. A wider search can still find lower ones. A sputtered or ALD film isn't made so, and its structure may differ.", "known_errors": "An initial-state shift can have the wrong sign beside a defect: in our first 450 or so defects, r²SCAN's hole added 0.4 to 1.0 eV at a hydroxyl, and took 0.3 to 1.0 eV from a metal with trapped electrons, 0.2 ± 0.1 from a hydride's metal and 0.1 ± 0.2 from an O beside a vacancy. Beside a charged defect that was alone, with no free carriers, the shifts would be roughly 0.2 eV higher for each positive charge and lower for each negative one, which can be 100% of them, and that isn't added. The few drawn atoms leave the zero of the shifts with a hole unsure by about 0.04 eV, or 8% of a shift of 0.5 eV. In five defects' cells, a cutoff of 600 eV or four k-points moved r²SCAN's shifts by at most 0.01 eV, or 2% of their mean size. Between gases, such shifts were within about 5% of those of PySCF with all electrons, though each metal had only two or three gases. No larger cell was tried, and no second code has repeated a film.", "lab_check": "Against hydroxyls' measured O 1s shifts in eight crystalline hydroxides and oxyhydroxides, r²SCAN's were 14% (0.16 eV) off on average, mostly too small, which passes our bar of 25%. LAK's and HSE06's were 12% off. In amorphous InGaZnO₄, ZnGa₂O₄ and ZnAl₂O₄, seven separations of O 1s from a metal's line, less the same in that metal's own oxide, were 92% (0.23 eV) off in r²SCAN, which misses that bar, though the sources themselves scatter by 0.1 to 0.3 eV. The shifts of metal–metal bonds in GaSe and InSe had the right sign and were 33% too small, but are too few for a test. No shift at a vacancy or a hydride was checked.", "series": "XPS shifts: added H atoms in amorphous In–Ga–Zn oxide (In:Ga:Zn = 1:1:2)", "cell": {"name": "cell 4, site 107", "atoms_with_no_defect": "In18 Ga18 Zn36 O90", "side_Å": 12.73, "film's_density_g/cm³": 5.67}, "charge": "−1", "hydrogen_is": "a hydroxyl", "atoms_within_4_Å_of_the_defect_or_described_below,_by_their_numbers_in_this_cell,_xyz_in_Å": "H 162: 0.00 0.00 0.00; O 98: -0.08 -0.11 -0.98; O 108: 0.21 0.53 1.82; Zn 61: -1.73 0.57 1.47; In 12: 1.71 0.75 -1.61; O 126: -2.51 -0.68 0.19; O 119: 0.92 2.49 -0.78; In 11: 0.39 -2.24 -1.63; Zn 57: -2.24 -0.06 -1.70; Ga 26: 0.33 -0.93 2.91; O 78: -2.09 2.27 0.58; O 107: 1.81 -2.64 -0.10; In 14: -1.77 -2.67 0.32; O 154: -0.54 -2.37 2.19; In 10: -1.11 3.04 -1.05; O 111: 1.83 -1.07 -2.84; Zn 45: 1.27 1.83 2.88; O 134: -2.09 1.71 -2.50; Zn 62: 0.86 -3.47 1.36; O 127: 3.68 1.03 -0.99", "about_this_form": ["In r²SCAN this form's highest filled level lies over the conduction edge or within 0.3 eV of it, so in a larger cell the band may take its electrons.", "Its H is bonded as at charge +1, and metals nearby trap the two further electrons. Except in Ga-rich films with no In, such forms nearly always lie over their site's form at +1 in HSE06, even with the Fermi level at the conduction edge.", "The film doesn't go back once this defect is undone, so its changes include a lasting rearrangement."], "atoms": [{"line": "O 1s of atom 98", "is": "a hydroxyl's O", "neighbours_(and_how_many_O_each_metal_has)": "In at 2.08 Å (5 O), In at 2.28 Å (4 O), Zn at 2.29 Å (5 O); H at 0.986 Å", "from_the_defect_Å": 0.99, "in_the_perfect_film": "Zn at 2.03 Å (5 O), In at 2.04 Å (5 O), In at 2.08 Å (5 O)", "moved_from_there_Å": 0.44, "initial-state_shift_in_r²SCAN_eV": 0.9, "of_which_the_change_from_the_perfect_film_eV": 1.33, "shift_with_the_hole_eV": {"r²SCAN": 1.12, "LAK": 1.2, "HSE06": 1.09}}, {"line": "In 3d of atom 11", "is": "a metal with a share of the trapped electrons", "neighbours": "O at 2.13, 2.16, 2.22 and 2.28 Å; nearest metal In at 2.94 Å", "from_the_defect_Å": 2.8, "in_the_perfect_film": "O at 2.08, 2.08, 2.11, 2.19 and 2.31 Å; nearest metal Zn at 3.08 Å", "moved_from_there_Å": 0.32, "s_electrons_gained_in_r²SCAN": 0.12, "initial-state_shift_in_r²SCAN_eV": 0.09, "of_which_the_change_from_the_perfect_film_eV": 0.21, "shift_with_the_hole_eV": {"r²SCAN": -0.73, "LAK": -0.79, "HSE06": -0.86}}, {"line": "In 3d of atom 14", "is": "a metal with a share of the trapped electrons", "neighbours": "O at 2.12, 2.20, 2.26, 2.28 and 2.32 Å; nearest metal Ga at 2.93 Å", "from_the_defect_Å": 3.22, "in_the_perfect_film": "O at 2.08, 2.12, 2.12, 2.19 and 2.27 Å; nearest metal Zn at 3.09 Å", "moved_from_there_Å": 0.32, "s_electrons_gained_in_r²SCAN": 0.08, "initial-state_shift_in_r²SCAN_eV": 0.0, "of_which_the_change_from_the_perfect_film_eV": 0.01, "shift_with_the_hole_eV": {"r²SCAN": -0.74, "LAK": -0.8, "HSE06": -0.88}}], "other_atoms_within_4_Å": {"columns": "the atom (and its neighbours), its distance from the defect in Å, its initial-state shift in r²SCAN, and the change in that from the perfect film, in eV", "rows": ["O 108 (GaZn2) 1.91 0.03 0.40", "Zn 61 (4 O) 2.34 -0.10 0.24", "In 12 (5 O) 2.46 0.32 0.24", "O 126 (InZn3) 2.61 0.02 0.10", "O 119 (In2Ga) 2.77 -0.15 0.12", "Zn 57 (5 O) 2.82 -0.19 0.39", "Ga 26 (4 O) 3.07 -0.19 0.05", "O 78 (InGaZn) 3.14 -0.14 0.03", "O 107 (InZn2) 3.20 -0.40 -0.19", "O 154 (InGaZn) 3.27 -0.38 -0.18", "In 10 (6 O) 3.41 -0.17 0.05", "O 111 (In3Zn) 3.55 0.35 0.50", "Zn 45 (4 O) 3.64 -0.16 0.17", "O 134 (InZn3) 3.68 0.35 0.16", "Zn 62 (4 O) 3.83 -0.23 -0.15", "O 127 (InZn3) 3.94 0.67 0.17"]}, "initial-state_shifts_in_r²SCAN_of_the_cell's_89_O_other_than_a_hydroxyl's": {"mean_change_from_the_perfect_film_of_the_9_within_4_Å_eV": 0.12, "greatest_eV": {"here": 0.98, "at_the_same_sites_in_the_perfect_film": 0.8}, "number_over_+0.8_eV": {"here": 3, "at_the_same_sites_in_the_perfect_film": 0}}, "rough_addition_to_the_shifts_beside_the_defect_if_it_were_alone,_with_no_background_or_free_carriers,_as_a_point_charge_in_the_film's_calculated_static_permittivity_eV": -0.23, "mean_seconds_for_one_hole_on_16_vCPUs,_with_the_last_two_starting_from_r²SCAN's_orbitals": {"the start in PBEsol": 205, "r²SCAN": 352, "LAK": 494, "HSE06": 2619}, "run_times": ["r²SCAN ground state, with core levels and field gradients, in VASP, 2 runs (162 to 163 atoms): 556 to 636 s each on 16 vCPUs (AMD EPYC, Intel Xeon).", "single points with a core hole in r²SCAN, then LAK, then HSE06, in VASP, 3 runs (163 atoms): 3,335 to 4,282 s each on 16 vCPUs (AMD EPYC, Intel Xeon).", "LAK ground state, with core levels and field gradients, in VASP (163 atoms): 811 s on 16 vCPUs (AMD EPYC).", "HSE06 ground state, with core levels and field gradients, in VASP (163 atoms): 2,996 s on 16 vCPUs (AMD EPYC)."]}